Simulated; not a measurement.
{"material": "amorphous SiO₂/largely crystalline HfO₂ with an oxide layer of Ga", "family": "dipole layers between amorphous silica and largely crystalline hafnia", "design": {"dopant": "Ga", "codopant": null, "share": 50}, "added_cations_1e14_per_cm2": {"Ga": 7.26}, "method": "Learned potentials made this structure. NEP89 quenched the two films, and PET-MAD relaxed them, and then, with every mass set to 25 u, melted the middle of the stack at 5000 K, held it at 3200 K for 4.5 ps, cooled it to 1400 K in 9 ps and then to 100 K, and relaxed it. r²SCAN at 500 eV (PAW, Γ point, dipole correction) then relaxed it for up to 12 steps, towards 0.12 eV/Å. Atoms tagged 0 stayed where the potentials put them, and those tagged 2 moved as one body. The undoped stacks' and crystalline oxides' values were calculated beforehand in the DFT code, with the same PAW files. A threshold shift is the vacuum step of a blank, which is the same stack with a layer of HfO₂, less this stack's.", "check_against_measurements": "This method missed its check: for six elements, differences between mean shifts were 0.32 V off, where 0.25 was allowed and predicting no change gives 0.44. That supports a large change's direction, and not its size. The other quantities are unchecked. No measured shift was compared for Ga.", "limits": "There is no silicon channel, gate metal or fixed charge, and the layer was put at the interface by hand. The potentials have no explicit long-range electrostatics. PET-MAD's energies favour large dipoles more than r²SCAN's do, so it probably exaggerates differences between layers. The slab's free faces can set its gap. The melt's height is fixed by an assumed volume for each oxide, which the added thickness mostly repeats.", "note": "This is one small glass. Its step scatters from glass to glass by 0.6 to 1.2 V, depending on the layer, so only the mean of many is a prediction. A state's shares are as the DFT code divides it among the atoms, and another division would give other shares.", "zero_of_the_shifts": "The blank only adds HfO₂ to HfO₂, which should shift nothing, yet its vacuum step lies 0.26 ± 0.05 V from that of the stack with no layer, for an unknown cause. So the zero of these shifts is unsure by about that much, and those from the blank were mostly more negative than the measured ones.", "threshold_shift_of_all_cells_V": {"mean": 0.137, "standard_error": 0.067, "cells": 128, "mean_from_the_stack_with_no_layer": 0.402}, "r2SCAN": {"vacuum_step_hafnia_less_silica_eV": 0.236, "slab_gap_eV": 2.832, "highest_filled_state_shares": {"O": 0.96, "Si": 0.0, "Hf": 0.04, "Ga": 0.0}, "lowest_empty_state_shares": {"O": 0.59, "Si": 0.04, "Hf": 0.08, "Ga": 0.28}, "threshold_shift_V": -1.601, "largest_force_left_eV_per_angstrom": 0.097, "dopants": {"Ga": {"effective_coordination_number": 4.01, "oxygen_bond_angstrom": 1.874, "share_of_its_oxygens_on_Si": 0.32, "share_of_its_oxygens_on_Hf": 0.64}}, "Si_O_Si_bridges": 42, "oxygens_on_one_Si": 12, "O_O_bonds": 0}, "structure_from_the_learned_potentials": {"cell_angstrom": [10.5, 10.5, 29.0], "elements": "O O O O O Si Si O Si Si Si Si O O O O O O Si O O O Si O Si Si O Si Si O O O O O O Si O O O O Si O O O O Si Si Si O O O Si Si Si O O O O O O O Si O O O Si O O Si Si O O Hf O O O Hf Hf O O O O Hf O O Hf O O Hf O Hf O O O Hf O O O O O Hf Hf O O O O O O O Hf O O O O O O O Hf Hf Hf Hf O O O O O Hf O O Hf Hf O O Hf Hf O O Hf Hf O Hf Hf O O O Ga Ga O Ga O O Ga O O O O O Ga O Ga O O Ga Ga", "tags": "00011101110100101100001110110011101000110001010010101100001001111000111112211211212111211122221112222112222221121112112221112222221211211211122111111111111111111111", "positions_angstrom": [[0.65, 7.372, 8.838], [7.923, 1.244, 9.067], [8.606, 9.774, 6.054], [2.867, 2.692, 13.149], [4.264, 0.43, 12.526], [7.674, 5.627, 10.016], [7.054, 9.508, 6.496], [7.043, 6.516, 11.296], [8.127, 2.855, 9.419], [5.533, 7.162, 11.65], [3.577, 5.791, 7.429], [4.481, 2.56, 16.578], [9.646, 9.429, 8.361], [1.666, 3.479, 5.502], [9.026, 8.028, 10.469], [0.365, 2.667, 7.6], [1.003, 3.941, 11.436], [2.178, 6.634, 11.251], [6.63, 6.561, 7.232], [2.725, 1.775, 7.123], [2.504, 6.864, 6.83], [7.392, 6.573, 8.676], [2.831, 1.071, 12.996], [2.324, 0.389, 14.429], [9.446, 2.776, 13.868], [6.426, 0.661, 8.804], [1.8, 0.806, 11.761], [9.907, 4.058, 11.291], [10.016, 9.482, 6.793], [9.395, 3.806, 5.729], [9.462, 2.854, 10.314], [9.236, 5.438, 10.627], [8.408, 8.928, 13.33], [0.58, 0.2, 6.61], [8.52, 3.116, 15.226], [1.262, 1.297, 7.613], [8.175, 3.65, 8.042], [7.003, 2.709, 5.803], [7.136, 4.06, 10.125], [4.649, 6.59, 10.44], [0.353, 3.848, 6.453], [1.536, 0.612, 9.042], [5.041, 6.431, 7.52], [5.645, 0.501, 10.209], [3.737, 4.37, 6.683], [1.776, 6.807, 12.826], [5.783, 1.675, 6.112], [3.136, 2.977, 6.118], [9.31, 3.974, 12.781], [4.432, 2.27, 5.385], [1.05, 3.025, 16.876], [7.929, 3.869, 6.455], [3.258, 5.762, 10.406], [1.856, 10.374, 10.434], [6.676, 9.743, 8.069], [6.801, 7.912, 6.327], [5.627, 1.62, 7.746], [6.175, 0.134, 5.67], [5.525, 8.77, 11.616], [0.434, 5.36, 7.07], [0.163, 8.031, 6.377], [10.233, 8.51, 9.56], [2.115, 5.235, 13.46], [5.259, 6.571, 13.135], [2.48, 8.123, 13.414], [0.928, 6.899, 7.283], [2.892, 5.455, 8.86], [7.207, 5.324, 6.345], [4.704, 10.108, 11.182], [2.346, 3.999, 12.36], [3.485, 4.406, 11.278], [0.478, 2.622, 14.351], [10.345, 9.655, 17.04], [1.507, 0.156, 21.602], [10.252, 8.261, 23.612], [10.174, 6.833, 19.974], [8.906, 7.395, 12.347], [3.254, 1.573, 22.086], [2.233, 3.765, 19.244], [10.443, 1.605, 19.864], [6.756, 0.203, 23.557], [7.371, 6.904, 19.709], [10.252, 6.821, 22.089], [6.163, 3.554, 13.641], [10.317, 5.16, 15.824], [8.191, 4.971, 19.526], [5.003, 7.936, 21.799], [6.059, 3.121, 16.638], [1.785, 1.923, 18.856], [1.734, 6.048, 17.613], [5.004, 9.409, 23.187], [8.515, 5.407, 21.603], [3.254, 0.203, 23.559], [8.501, 7.933, 21.801], [4.888, 0.42, 19.263], [6.292, 6.042, 15.535], [0.187, 6.937, 12.971], [6.75, 8.262, 23.615], [5.003, 2.687, 21.795], [6.755, 5.452, 23.558], [5.004, 4.158, 23.186], [1.314, 5.428, 19.501], [9.23, 9.526, 18.856], [10.257, 5.452, 23.562], [3.254, 5.454, 23.56], [3.255, 8.263, 23.613], [8.515, 0.156, 21.603], [1.506, 5.406, 21.603], [10.256, 0.201, 23.56], [8.722, 6.312, 15.759], [6.248, 4.589, 19.24], [8.504, 2.684, 21.8], [10.086, 4.581, 18.722], [9.246, 8.034, 16.421], [8.826, 1.476, 13.175], [1.503, 7.934, 21.802], [7.038, 0.538, 14.973], [3.123, 7.691, 18.064], [3.252, 6.824, 22.088], [6.751, 6.823, 22.089], [1.504, 9.408, 23.188], [3.746, 4.014, 16.404], [3.055, 6.549, 15.474], [1.698, 8.65, 16.615], [5.009, 0.16, 21.602], [10.256, 3.012, 23.61], [8.504, 9.407, 23.188], [6.752, 3.013, 23.612], [1.507, 2.684, 21.798], [1.506, 4.158, 23.187], [9.492, 3.338, 17.15], [3.256, 3.012, 23.612], [7.951, 5.235, 17.322], [1.903, 4.986, 15.99], [6.753, 1.574, 22.087], [6.708, 1.17, 19.979], [2.864, 6.794, 19.806], [8.507, 4.158, 23.187], [5.842, 5.032, 17.45], [6.046, 10.472, 17.658], [8.588, 1.058, 19.232], [10.255, 1.571, 22.086], [5.005, 5.409, 21.601], [3.195, 1.27, 20.052], [0.722, 9.261, 10.604], [5.56, 10.405, 15.948], [4.771, 7.1, 15.458], [8.256, 2.999, 18.731], [6.468, 5.281, 13.78], [3.836, 9.294, 18.852], [8.133, 6.13, 13.806], [8.644, 10.476, 14.168], [4.487, 8.953, 15.392], [10.212, 10.436, 15.203], [9.322, 1.203, 17.326], [3.352, 9.728, 10.369], [1.387, 0.567, 17.292], [8.776, 8.03, 19.755], [4.805, 6.793, 17.45], [1.034, 1.376, 15.608], [3.935, 1.799, 17.869], [4.674, 1.509, 15.351], [6.696, 2.389, 14.91], [2.574, 9.01, 15.007]]}, "structure_after_r2SCAN": {"cell_angstrom": [10.5, 10.5, 29.0], "elements": "O O O O O Si Si O Si Si Si Si O O O O O O Si O O O Si O Si Si O Si Si O O O O O O Si O O O O Si O O O O Si Si Si O O O Si Si Si O O O O O O O Si O O O Si O O Si Si O O Hf O O O Hf Hf O O O O Hf O O Hf O O Hf O Hf O O O Hf O O O O O Hf Hf O O O O O O O Hf O O O O O O O Hf Hf Hf Hf O O O O O Hf O O Hf Hf O O Hf Hf O O Hf Hf O Hf Hf O O O Ga Ga O Ga O O Ga O O O O O Ga O Ga O O Ga Ga", "tags": "00011101110100101100001110110011101000110001010010101100001001111000111112211211212111211122221112222112222221121112112221112222221211211211122111111111111111111111", "positions_angstrom": [[0.65, 7.372, 8.838], [7.923, 1.244, 9.067], [8.606, 9.774, 6.054], [2.849, 2.716, 13.117], [4.253, 0.457, 12.5], [7.68, 5.627, 10.01], [7.054, 9.508, 6.496], [7.029, 6.529, 11.258], [8.126, 2.857, 9.424], [5.523, 7.184, 11.602], [3.577, 5.791, 7.429], [4.394, 2.589, 16.454], [9.646, 9.429, 8.361], [1.666, 3.479, 5.502], [9.007, 8.026, 10.439], [0.365, 2.667, 7.6], [1.012, 3.964, 11.394], [2.166, 6.664, 11.211], [6.63, 6.561, 7.232], [2.725, 1.775, 7.123], [2.504, 6.864, 6.83], [7.392, 6.573, 8.676], [2.821, 1.093, 12.981], [2.286, 0.41, 14.39], [9.375, 2.788, 13.783], [6.426, 0.661, 8.804], [1.797, 0.829, 11.739], [9.918, 4.078, 11.248], [10.016, 9.482, 6.793], [9.395, 3.806, 5.729], [9.484, 2.864, 10.275], [9.247, 5.447, 10.569], [8.352, 8.96, 13.246], [0.58, 0.2, 6.61], [8.437, 3.131, 15.126], [1.262, 1.297, 7.613], [8.175, 3.65, 8.042], [7.003, 2.709, 5.803], [7.139, 4.059, 10.126], [4.642, 6.627, 10.38], [0.353, 3.848, 6.453], [1.536, 0.612, 9.042], [5.041, 6.431, 7.52], [5.631, 0.519, 10.195], [3.737, 4.37, 6.683], [1.756, 6.847, 12.785], [5.783, 1.675, 6.112], [3.136, 2.977, 6.118], [9.281, 4.007, 12.715], [4.432, 2.27, 5.385], [0.973, 3.033, 16.762], [7.929, 3.869, 6.455], [3.258, 5.791, 10.397], [1.85, 10.375, 10.436], [6.676, 9.743, 8.069], [6.801, 7.912, 6.327], [5.627, 1.62, 7.746], [6.175, 0.134, 5.67], [5.528, 8.791, 11.579], [0.434, 5.36, 7.07], [0.163, 8.031, 6.377], [10.229, 8.508, 9.561], [2.081, 5.273, 13.418], [5.207, 6.58, 13.06], [2.446, 8.187, 13.333], [0.928, 6.899, 7.283], [2.892, 5.455, 8.86], [7.207, 5.324, 6.345], [4.694, 10.123, 11.171], [2.339, 4.03, 12.34], [3.492, 4.442, 11.271], [0.404, 2.607, 14.248], [10.255, 9.69, 16.946], [1.4, 0.168, 21.485], [10.144, 8.274, 23.495], [10.052, 6.827, 19.842], [8.88, 7.413, 12.323], [3.147, 1.585, 21.969], [2.169, 3.788, 19.099], [10.329, 1.623, 19.746], [6.648, 0.215, 23.44], [7.268, 6.912, 19.59], [10.145, 6.834, 21.972], [6.107, 3.581, 13.547], [10.231, 5.169, 15.742], [8.141, 4.98, 19.442], [4.896, 7.948, 21.682], [5.967, 3.161, 16.538], [1.673, 1.942, 18.767], [1.634, 6.081, 17.521], [4.896, 9.421, 23.07], [8.407, 5.42, 21.486], [3.146, 0.216, 23.442], [8.393, 7.946, 21.684], [4.8, 0.458, 19.158], [6.227, 6.07, 15.467], [0.167, 6.97, 12.933], [6.642, 8.274, 23.498], [4.896, 2.7, 21.678], [6.648, 5.464, 23.441], [4.897, 4.171, 23.069], [1.234, 5.426, 19.404], [9.132, 9.539, 18.74], [10.149, 5.465, 23.445], [3.147, 5.466, 23.443], [3.147, 8.276, 23.496], [8.408, 0.168, 21.486], [1.399, 5.418, 21.486], [10.149, 0.214, 23.443], [8.646, 6.321, 15.7], [6.198, 4.575, 19.178], [8.397, 2.697, 21.683], [10.025, 4.543, 18.642], [9.192, 8.042, 16.311], [8.746, 1.509, 13.058], [1.396, 7.946, 21.685], [6.979, 0.558, 14.873], [3.042, 7.709, 17.988], [3.145, 6.836, 21.971], [6.644, 6.835, 21.972], [1.397, 9.421, 23.071], [3.623, 4.011, 16.237], [2.974, 6.624, 15.405], [1.61, 8.677, 16.541], [4.901, 0.172, 21.485], [10.148, 3.024, 23.493], [8.397, 9.42, 23.071], [6.645, 3.025, 23.494], [1.399, 2.697, 21.681], [1.399, 4.17, 23.07], [9.42, 3.335, 17.057], [3.149, 3.024, 23.495], [7.877, 5.273, 17.26], [1.818, 5.025, 15.917], [6.646, 1.587, 21.97], [6.606, 1.209, 19.868], [2.764, 6.821, 19.71], [8.4, 4.17, 23.07], [5.799, 5.041, 17.406], [6.016, 10.523, 17.569], [8.469, 1.072, 19.116], [10.148, 1.584, 21.969], [4.898, 5.421, 21.484], [3.098, 1.29, 19.925], [0.716, 9.262, 10.598], [5.509, 10.436, 15.87], [4.708, 7.124, 15.446], [8.165, 3.007, 18.604], [6.408, 5.303, 13.728], [3.798, 9.31, 18.717], [8.075, 6.153, 13.742], [8.582, 10.517, 14.074], [4.438, 8.976, 15.336], [10.145, 10.448, 15.096], [9.244, 1.211, 17.208], [3.345, 9.731, 10.358], [1.303, 0.584, 17.209], [8.666, 8.047, 19.639], [4.721, 6.781, 17.396], [0.97, 1.389, 15.525], [3.852, 1.812, 17.732], [4.64, 1.54, 15.226], [6.61, 2.403, 14.812], [2.527, 9.011, 14.961]]}, "run_times": ["melt and quench of 2 cells with the learned potential PET-MAD, 64 runs (164 atoms): 2,658 to 6,344 s each on 4 vCPUs (AMD EPYC, Intel Xeon).", "r²SCAN relaxation, 128 runs (164 atoms): 89 to 1,094 s each on 16 vCPUs (AMD EPYC, Intel Xeon).", "HSE06 single point, 4 runs (164 atoms): 358 to 728 s each on 16 vCPUs (AMD EPYC, Intel Xeon)."]}